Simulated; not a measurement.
{"formula": "BaZnSn", "space_group": "P-6m2", "property": "orbital make-up of the electronic states", "method": {"name": "r²SCAN, with Löwdin's projections of the states", "program": "our DFT code", "known_error": "In our tests on 61 crystals, our DFT code and VASP agreed within 0.05 eV on a centre and 1 point on a share nine times in ten, but another choice of orbitals often changes a share by 10 to 60% of itself, and typically moves a centre by 0.1 eV, or by 0.3 for an early metal's d and 0.7 for a metal's p."}, "notes": ["Our DFT code projects the states on free atoms' orbitals, made orthogonal by Löwdin's method, and our own script averages over energy, so counts and shares are approximate.", "A shell's centre is the mean energy of the middle 80% of its filled states, over all its element's atoms, and its marks are the means around their 10% and 90% points. Its count includes its share of the bonds, so a formally empty shell has one too.", "In our tests against measurement (in arXiv:1505.05245 and arXiv:2007.11150), r²SCAN put the d states of Zn and Cd 1.6 to 3.2 eV too high.", "Energies are from the Fermi level, and states are counted down to −17 eV. A shell may have gaps between its marks, so its centre is a mean and needn't be a level. Weight in a distant band can pull a mark far out, and the centre too.", "Densities of states are of both spins, and are converged to about 5%, except beside narrow peaks and in dips. Those at the Fermi level are averaged over about 0.1 eV, so beside a steep edge they take in its tail.", "The rest of the states lies in shells that aren't named, such as most elements' outer s, or in no orbital, as between the atoms. Most metals' empty p shells aren't projected on, so their neighbours' counts and shares take in part of that weight.", "The empty d shell of Ba is projected on for the shares, and not for the counts.", "The d shell of Ba is wide enough to take in part of the neighbours' states, so its weight at the Fermi level can be too high.", "These states are calculated without spin–orbit coupling, which would split Ba 5p and Sn 5p."], "values": {"filled_shells": {"Ba 5p": {"electrons_per_atom": 6.0, "centre_eV": -14.02, "lower_mark_eV": -14.2, "upper_mark_eV": -13.9}, "Zn 3d": {"electrons_per_atom": 10.0, "centre_eV": -7.45, "lower_mark_eV": -7.7, "upper_mark_eV": -7.2}, "Sn 5s": {"electrons_per_atom": 1.7, "centre_eV": -7.18, "lower_mark_eV": -8.4, "upper_mark_eV": -3.6}, "Sn 5p": {"electrons_per_atom": 4.2, "centre_eV": -1.76, "lower_mark_eV": -4.8, "upper_mark_eV": -0.7}}, "states_at_the_fermi_level_per_eV_per_atom": 0.29, "mean_states_per_eV_per_atom_in_ranges_from_the_fermi_level": {"−1.5 to 0 eV": 0.61, "−0.3 to 0 eV": 0.16, "0 to 0.3 eV": 0.53, "0 to 1.5 eV": 0.43}, "shares_at_the_fermi_level_percent": {"Ba 5d": 48, "Sn 5p": 24, "Sn 5s": 1, "the rest": 27}, "states_at_the_fermi_level_per_eV_per_atom_of_its_element": {"Ba 5d": 0.42, "Zn 3d": 0.003, "Sn 5s": 0.006, "Sn 5p": 0.21}}, "structure": {"cell": {"a": 4.656, "c": 5.064}, "sites": [["Ba", "1a", 0, 0, 0], ["Zn", "1d", "1/3", "2/3", 0.5], ["Sn", "1f", "2/3", "1/3", 0.5]], "relaxed_in": "r²SCAN", "starting_structure": "a calculated one from the Alexandria database"}, "ground_state": {"method": "r²SCAN", "program": "our DFT code", "energy_above_hull_meV_per_atom": 13, "magnetic_order": "none"}, "notes_on_the_results": {"notes": ["Within 1.5 eV of the Fermi level the density of states, per eV and atom and averaged over about 0.1 eV, is highest (1.40) at −0.85 eV. It stays above half of that from −1.28 to −0.68 eV. Within 1.5 eV of the Fermi level it is lowest (0.14) at −0.15 eV.", "The remaining notes are on the crystal's structure and ground state.", "The crystal lies 13 meV per atom above another structure of this formula, a measured one (COD 1527804) in space group P6_3/mmc."]}, "run_times": {"this_property": ["Our DFT code, r²SCAN single point with density of states, 2 runs (3 atoms, 567 k-points, 3,328-point k-mesh for the density of states): 16 s each on 4 vCPUs (AMD EPYC).", "Of these, the runs added for the analysis of the shells (methods run: r²SCAN) used 64 vCPU-seconds.", "Of these, the runs added for the analysis of the Fermi level (methods run: r²SCAN) used 64 vCPU-seconds.", "A calculation may also rest on runs that weren't added for it."]}}